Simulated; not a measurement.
{"formula": "KCu2ICl2", "space_group": "P2_1/m", "property": "effective masses", "method": {"name": "r²SCAN+rVV10 without spin–orbit coupling or phonons, as the bare bands' conductivity masses, averaged over each edge's carriers at 300 K", "program": "The DFT code and BoltzTraP2 26.3.1", "known_error": "We have no test on bands as narrow as its holes', whose masses depend strongly on the functional, and whose real carriers often hop as small polarons, while in our tests the electrons' masses of 12 semiconductors were 8% off HSE06's."}, "notes": ["A carrier's mass is the harmonic mean over directions.", "The distance to the next band is the least at one k-point, among the states within 0.1 eV of the edge.", "Spin–orbit coupling on its heavy atoms can change the masses markedly.", "The remaining notes are on the crystal's structure and ground state.", "r²SCAN binds monovalent Cu in halides too weakly against divalent Cu and the metal, by 0.3 to 0.5 eV for each Cu atom in our tests against measurement. So it makes the real CuCl, CuBr and CuI unstable, and halides with less Cu too stable.", "r²SCAN+rVV10 puts Cu's and Ag's filled d levels too high, so such a compound's gap is typically 1 to 2 eV too narrow, and can close."], "structure": {"cell": {"a": 7.237, "b": 5.15, "c": 8.441, "beta": 111.22}, "sites": [["K", "2e", 0.1745, 0.25, 0.3723], ["Cu", "4f", 0.3899, 0.5008, 0.8448], ["I", "2e", 0.7325, 0.25, 0.9323], ["Cl", "2e", 0.1018, 0.25, 0.7094], ["Cl", "2e", 0.61, 0.25, 0.3898]], "relaxed_in": "r²SCAN+rVV10", "starting_structure": "a calculated one, made by putting other elements into a structure from the Materials Project or the Crystallography Open Database and relaxing it with the learned potential PET-OMat"}, "values": {"electron_mass_mₑ": 0.43, "electron_masses_by_direction_mₑ": {"along a": 0.33, "along b": 0.44, "normal to the ab plane": 0.56}, "electron_density_of_states_mass_mₑ": 0.42, "effective_density_of_conduction_states_at_300_K_per_cm3": 6.8e+18, "conduction_bottom_at": "Γ", "distance_to_the_next_conduction_band_eV": 1.2, "hole_mass_mₑ": 7.8, "hole_masses_by_direction_mₑ": {"along c": 4.3, "along b": 8.5, "normal to the bc plane": 28}, "hole_density_of_states_mass_mₑ": 9.4, "effective_density_of_valence_states_at_300_K_per_cm3": 7.2e+20, "valence_top_at": "Γ", "distance_to_the_next_valence_band_eV": 0.0}, "ground_state": {"method": "r²SCAN+rVV10", "program": "dft", "energy_above_hull_meV_per_atom": 4, "magnetic_order": "none"}, "run_times": {"this_property": ["r²SCAN+rVV10 single point with band energies, 6 runs (12 atoms, 36 k-points): from 7 s (bands at 56 k-points) to 14 s (bands at 320 k-points) on 16 vCPUs, summing to 60 s.", "BoltzTraP2, band interpolation and Boltzmann transport (12 atoms, 9 bands, 535 irreducible k-points): 28 s on 4 vCPUs (AMD EPYC).", "Together these used 18 vCPU-minutes."]}}